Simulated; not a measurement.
{"formula": "CaB2O4", "space_group": "Pbcn", "property": "lattice thermal conductivity", "of": {"temperature_K": 300}, "method": {"name": "the phonons' Boltzmann equation with three-phonon, four-phonon and isotope scattering, and wave-like tunnelling between branches, on forces from r²SCAN", "program": "The DFT code, and phono3py 4.13, with our own scripts for the force constants, the four-phonon rates and the isotopes' scattering", "known_error": "In our test of r²SCAN near 300 K on 44 crystals that are bonded in three dimensions, it lay typically 13% above single crystals' measured values and 50% above polycrystals', and one in ten was off by a factor of 2. Our first tests had four-phonon rates from the quartic constants alone. With this record's method, on r²SCAN's or r²SCAN+rVV10's forces from the DFT code, 68 crystals' conductivities near 300 K lay a median of 12% above their measured values, and missed them by a factor of 1.3 on average. Most of those have no molecular ion."}, "notes": ["The conductivity is a mean over directions, for the perfect lattice as it is at 0 K, whether or not that survives to this temperature.", "The force constants were fitted to the forces in 50 randomly displaced supercells, with Born charges found by perturbation theory with r²SCAN.", "The strongest bonds set the cubic forces' share, which says little of a loosely held atom.", "The carriers' medians are weighted by the heat that each mode carries, and that of the free path needn't be the product of the other two. These medians follow whichever modes still carry the heat, so more scattering can raise them.", "The carriers' speed along a direction is only its part that way, and the figures that name no direction are of the mean.", "Branches are counted from the lowest at each wavevector.", "The phonons' mesh has 189 wavevectors, and a listed mode's share of the heat is that of all its equivalent wavevectors together. The modes nearest Γ also stand for the longer waves that the mesh misses, so their shares, and those of the lowest frequencies, depend on the mesh.", "Tunnelling between branches is in the conductivity, and is left out of the shares of the heat and of the medians.", "The grains' walls are taken to scatter every phonon. The values by axis within one grain have the bulk crystal's tunnelling.", "An element's sites are numbered in the order in which the structure lists them.", "Wavevectors q are in the reciprocal axes of the conventional cell.", "The remaining notes are on the crystal's structure and ground state.", "A real form can lie above another if it is made at high pressure or temperature. DFT can also misrank two forms, as r²SCAN puts rutile above anatase, and hcp Co above bcc.", "The gap in r²SCAN is typically 20 to 30% too narrow, by our tests."], "caution": "The crystal's structure or ground state is in some doubt; see the notes after the results.", "values": {"conductivity_W_per_m_K": 5.2, "conductivity_by_axis_W_per_m_K": {"a": 3.0, "b": 9.9, "c": 2.5}, "isotopically_pure_conductivity_W_per_m_K": 5.4, "conductivity_in_100_nm_grains_W_per_m_K": 4.6, "conductivity_by_axis_within_one_100_nm_grain_W_per_m_K": {"a": 2.6, "b": 9.2, "c": 2.0}, "frequency_below_which_heat_is_carried_in_100_nm_grains_cm-1": {"50%": 235, "90%": 844}, "percent_of_heat_by_the_lowest_three_branches_in_100_nm_grains": 23, "lattice_thermal_diffusivity_mm2_per_s": 2.3, "isochoric_heat_capacity_MJ_per_m3_K": 2.24, "heat_carriers": {"median_free_path_nm": 6.4, "median_speed_km_per_s": 4.1, "median_lifetime_ps": 1.4, "percent_of_heat_capacity_that_carries_half_the_heat": 5.4}, "heat_carriers_along_the_best_direction": {"median_speed_km_per_s": 4.9, "median_lifetime_ps": 1.1, "percent_of_heat_capacity_that_carries_half_the_heat": 4.9}, "heat_carriers_along_the_worst_direction": {"median_speed_km_per_s": 2.1, "median_lifetime_ps": 4.5, "percent_of_heat_capacity_that_carries_half_the_heat": 0.55}, "frequency_below_which_heat_is_carried_cm-1": {"50%": 180, "90%": 838}, "percent_of_heat_by_frequency_cm-1": {"0 to 100": 34, "100 to 200": 18, "200 to 300": 4, "300 to 400": 5, "400 to 500": 6, "500 to 600": 11, "600 to 700": 8, "700 to 800": 3, "800 to 900": 4, "900 to 1000": 4, "over 1000": 3}, "percent_of_heat_by_branch": {"1": 12, "2": 8, "3": 7, "4": 7, "5": 2, "6": 1, "7 to 84": 63}, "modes_that_carry_the_most_heat": [{"branch": 3, "at": "q = (0, 0, 1/7)", "equivalent_wavevectors": 2, "frequency_cm-1": 42, "speed_km_per_s": 5.1, "lifetime_ps": 21, "percent_of_heat": 2.6}, {"branch": 4, "at": "q = (1/3, 0, 0)", "equivalent_wavevectors": 2, "frequency_cm-1": 80, "speed_km_per_s": 7.9, "lifetime_ps": 5.2, "percent_of_heat": 2.2}, {"branch": 4, "at": "q = (0, 1/9, 1/7)", "equivalent_wavevectors": 4, "frequency_cm-1": 85, "speed_km_per_s": 7.9, "lifetime_ps": 3.0, "percent_of_heat": 1.7}, {"branch": 1, "at": "q = (0, 1/9, 1/7)", "equivalent_wavevectors": 4, "frequency_cm-1": 45, "speed_km_per_s": 4.3, "lifetime_ps": 9.0, "percent_of_heat": 1.5}, {"branch": 4, "at": "q = (0, 1/9, 0)", "equivalent_wavevectors": 2, "frequency_cm-1": 83, "speed_km_per_s": 8.7, "lifetime_ps": 3.6, "percent_of_heat": 1.5}, {"branch": 1, "at": "q = (1/3, 0, 0)", "equivalent_wavevectors": 2, "frequency_cm-1": 32, "speed_km_per_s": 3.2, "lifetime_ps": 21, "percent_of_heat": 1.5}, {"branch": 3, "at": "q = (1/3, 1/9, 1/7)", "equivalent_wavevectors": 8, "frequency_cm-1": 74, "speed_km_per_s": 3.4, "lifetime_ps": 6.2, "percent_of_heat": 1.2}, {"branch": 2, "at": "q = (0, 0, 1/7)", "equivalent_wavevectors": 2, "frequency_cm-1": 25, "speed_km_per_s": 3.1, "lifetime_ps": 26, "percent_of_heat": 1.2}], "heat_capacity_weighted_anharmonic_linewidth_percent_of_frequency": 2.4, "cubic_forces_at_classical_thermal_displacements_percent_of_harmonic": 13, "four_phonon_percent_of_heat_carrying_phonons_scattering": 10, "tunnelling_percent_of_conductivity": 9}, "structure": {"cell": {"a": 11.601, "b": 4.284, "c": 6.19}, "sites": [["Ca", "4c", 0, 0.2258, 0.25], ["B", "8d", 0.1924, 0.3287, 0.6263], ["O", "8d", 0.0864, 0.2278, 0.5906], ["O", "8d", 0.2079, 0.3482, 0.1493]], "relaxed_in": "r²SCAN", "starting_structure": "a measured one from the Crystallography Open Database"}, "ground_state": {"method": "r²SCAN", "program": "dft", "energy_above_hull_meV_per_atom": 22, "magnetic_order": "none"}, "notes_on_the_results": {"notes": ["The isotopes' scattering is by Tamura's formula, with each atom's density of modes from our own sum over 11,904 wavevectors, in place of phono3py's widths.", "The four-phonon rates are our own sum of the golden rule. Beside the quartic constants, their amplitude has the cubic ones in second order, which cancel much of the quartic term where stiff bonds swing.", "Resonances, which the three-phonon rates already count, are subtracted from the four-phonon ones, and a rate that then falls below zero is set to zero.", "The conductivity along a may not be converged, since the mesh of phonons has no more wavevectors along a than the coarser one that checks it.", "The conductivity would be 12% higher without four-phonon scattering, and 2% lower in the relaxation-time approximation.", "Our own correction for the longest sound waves, which phono3py's mesh samples poorly, gives 8% of the conductivity.", "Tunnelling isn't calculated again for the mean values without four-phonon scattering, with one isotope of each element and in grains, but is held at 0.44 W/(m K).", "By the fitted force constants, the lowest optical mode at Γ is 75 cm⁻¹, moving the atoms mostly along c, with 50% of its kinetic energy on Ca and 46% on O (39% on O1); and the lowest mode of the waves that double the cell, at q = (1/2, 0, 0), is 47 cm⁻¹, moving the atoms mostly along c, with 51% of its kinetic energy on O (28% on O1 and 23% on O2), 35% on Ca and 14% on B.", "A separate calculation of its harmonic spectrum, by frozen waves, found no imaginary mode at its own wavevectors.", "The remaining notes are on the crystal's structure and ground state.", "The crystal lies 22 meV per atom above another structure of this formula, a measured one (COD 9009534) in space group Pccn."]}, "run_times": {"this_property": ["Drawing of randomly displaced supercells: 2 s on 4 vCPUs (Intel Xeon).", "r²SCAN single point, 50 runs: from 8 s (84 atoms, 4 k-points) to 22 s (140 atoms, 6 k-points) on 16 vCPUs, summing to 11 min.", "r²SCAN single point, 4 runs (84 atoms, 3 k-points): 19 to 23 s each on 4 vCPUs (AMD EPYC), summing to 84 s.", "r²SCAN DFPT permittivity and Born charges with their ground state (28 atoms, 36 k-points, further k-points of its own for the field's response): 12 s on 16 vCPUs (AMD EPYC).", "phono3py and our own script, phonon Boltzmann transport with three-phonon scattering and randomly sampled four-phonon processes, after a fit of force constants to given forces (28 atoms, 189 three-phonon q-points): 31 min on 16 vCPUs (AMD EPYC).", "Together these used 11 vCPU-hours."]}}